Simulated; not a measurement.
{"formula": "HgTe", "space_group": "Pnma", "property": "relaxed structure and formation energy", "method": {"name": "r²SCAN+rVV10", "program": "our DFT code", "known_error": "On layered crystals in our tests, it missed measured formation enthalpies by 0.08 eV per atom and volumes by 1.9% on average. Its competing phases and elements may have used any of our builds. Put on one zero, their energies agreed within 0.13 meV per atom in nine of ten, but about one magnetic run in fifty ended in another state."}, "notes": ["A learned potential took the relaxation's first steps, and DFT finished it. No distortion of lower symmetry was looked for, except any that an order of spins or orbitals brings, so the crystal may be unstable against one.", "The values with spin–orbit coupling rest on a further run, with no atom moved. All the others leave it out. In our tests on six compounds, our DFT code and VASP differed by 0.01 eV per atom on average in the coupling's effect on the formation energy.", "The hull is built from a list of measured and predicted phases of these elements, in the same method. Most of those were relaxed by a learned potential and then loosely by DFT, which in a few left the potential's cell as it was.", "With spin–orbit coupling a gap in r²SCAN+rVV10 is usually too narrow, so it needn't be nearer the real one than the gap without."], "caution": "Some of these results are doubtful; see the notes after them.", "values": {"formation_energy_eV_per_atom": -0.141, "energy_above_hull_meV_per_atom": 20, "cohesive_energy_eV_per_atom": 1.76, "band_gap_eV": 0.41, "gap_is_direct": false, "least_direct_gap_eV": 0.66, "density_g_per_cm3": 8.27, "volume_Å3_per_atom": 32.96, "magnetic_order": "none", "formation_energy_with_spin_orbit_eV_per_atom": -0.155, "band_gap_with_spin_orbit_eV": 0.3, "least_direct_gap_with_spin_orbit_eV": 0.56, "dimensions_of_bonding": 2, "is_polar": false, "nearest_neighbours_Å": {"Hg–Te": 2.76}, "neighbours": {"Hg": "4 Te (1 at 2.76, 2 at 2.79 and 1 at 3.46 Å) [HgTe₃ trigonal plane]", "Te": "4 Hg (1 at 2.76, 2 at 2.79 and 1 at 3.46 Å)"}, "shortest_distances_of_other_pairs_Å": {"Hg–Hg": 3.99}, "lowest_mixture_of_other_formulas": [{"formula": "Hg5Te", "space_group": "Cmmm", "share_of_atoms": 0.6, "formation_energy_eV_per_atom": -0.007, "structure_is_from": "Alexandria"}, {"formula": "Te", "share_of_atoms": 0.4}], "energy_above_that_mixture_meV_per_atom": -137}, "measured": ["Measured on HgTe (zincblende, F-43m): band gap 0.0 eV (298 K, zero-gap, direct).", "Measured on HgTe (F-43m): band gap 0 eV (a semimetal, at an unstated temperature).", "Measured on HgTe (F-43m): band gap 0.0 eV (300 K).", "Measured on HgTe (phase not stated): band gap 0.0 eV (zero-gap material).", "Measured on HgTe (F-43m): cohesive energy 1.6 eV per atom (298 K).", "Measured on HgTe (F-43m): cohesive energy 295 kJ/mol (heats of formation).", "Measured on HgTe (F-43m): cohesive energy 1.64 eV per atom.", "Measured on HgTe (F-43m): density 8.079 g/cm³ (single crystal, 290 K).", "Measured on HgTe (zincblende, F-43m): density 8.12 g/cm³ (300 K).", "Measured on HgTe (F-43m): formation enthalpy -7.6 kcal/mol (298 K).", "Measured on HgTe (F-43m): formation enthalpy -33.9 kJ/mol (298 K).", "Measured on HgTe (F-43m): formation enthalpy -33.9 kJ/mol, or -0.176 eV/atom (298 K).", "Measured on HgTe (F-43m): volume 33.70 Å³/atom (diffraction).", "Measured on HgTe (F-43m): volume 33.50 Å³/atom (diffraction)."], "structure": {"cell": {"a": 9.196, "b": 4.506, "c": 6.363}, "sites": [["Hg", "4c", 0.2028, 0.25, 0.0775], ["Te", "4c", 0.4152, 0.25, 0.7721]], "relaxed_in": "r²SCAN+rVV10", "before_relaxation": {"source": "a calculated one from the Alexandria database", "space_group": "Pnma", "cell": {"a": 9.803, "b": 4.569, "c": 6.576}, "sites": [["Hg", "4c", 0.2036, 0.25, 0.0588], ["Te", "4c", 0.4035, 0.25, 0.7562]]}}, "notes_on_the_results": {"notes": ["With a gap as narrow as this crystal's, r²SCAN+rVV10 can put the wrong valley lowest, as it does in Ge.", "Through its 4 Te, Hg shares edges with 2 Hg, and corners with 8 Hg (Hg–Te–Hg 92 to 175°).", "The strongest bonds, judged by their lengths, form layers, and the shortest contact between those is Hg–Te at 3.46 Å.", "The formation energy is relative to solid Hg and trigonal Te.", "The crystal lies 20 meV per atom above another structure of this formula, a measured one (COD 1537778) in space group F-43m. That structure has a formation energy of −0.161 eV per atom and 34.8 Å³ per atom, and is listed with 2 atoms in its primitive cell. On its own mesh of k-points, that structure's gap is zero in r²SCAN+rVV10.", "No moments survive from a start with parallel spins.", "The band gap is indirect, from Γ to a point near k = (0, 0, 0.43). The least direct gap lies at Γ. Here k is in the reciprocal axes of the conventional cell.", "In r²SCAN+rVV10, a gap as narrow as this crystal's is often half the real one, or less."]}, "run_times": {"relaxation_and_ground_state": ["The learned potential PET-MAD, first guess at the structure, which DFT may not use (8 atoms): 10 s on 4 vCPUs (Intel Xeon).", "Our DFT code, r²SCAN+rVV10 single point, 3 runs (8 atoms): from 11 s (48 k-points) to 16 s (128 k-points) on 4 vCPUs (AMD EPYC), summing to 39 s.", "Our DFT code, r²SCAN+rVV10 relaxation, 2 runs (8 atoms): 12 s (105 k-points, 8 steps) and 13 s (140 k-points, 6 steps) on 16 vCPUs (AMD EPYC).", "Our DFT code, r²SCAN+rVV10 single point with band energies (8 atoms, 96 k-points, bands at 115 k-points): 10 s on 16 vCPUs (AMD EPYC).", "Our DFT code, r²SCAN+rVV10 single point with band energies, 2 runs (8 atoms, 96 k-points): 15 s (bands at 13 k-points) and 20 s (bands at 8 k-points) on 4 vCPUs.", "Our DFT code, r²SCAN+rVV10+SOC single point with band energies, 2 runs (8 atoms, 48 k-points): 10 s (with a search for the band edges over many further k-points) and 11 s (bands at 15 k-points) on 16 vCPUs (AMD EPYC).", "Together these used 21 vCPU-minutes."]}}